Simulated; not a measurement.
{"formula": "Mg2PtGe", "space_group": "P6_3/mmc", "property": "plasma frequency and Fermi velocity", "method": {"name": "r²SCAN", "program": "The DFT code and BoltzTraP2 26.3.1", "known_error": "In our tests on 28 metals, its plasma frequencies missed the measured ones by 13% in the median and were mostly too high, most of all in the magnets Fe and FeSn, at 1.7 and 2.6 times the measured."}, "notes": ["BoltzTraP2 interpolated the bands from 135 irreducible k-points. The sums over the Fermi surface are at 300 K, without spin–orbit coupling. The plasma frequency is Drude's, unscreened. All electrons are taken to have one mean free path λ, which isn't calculated. Correlations that make electrons heavier are left out."], "values": {"plasma_frequency_eV": 4.14, "rms_fermi_velocity_1e5_m_per_s": 8.1, "resistivity_times_mean_free_path_1e-16_ohm_m2": 24.1, "lowest_plasma_frequency_eV": 2.36, "highest_plasma_frequency_eV": 4.79, "resistivity_times_mean_free_path_along_best_axis_1e-16_ohm_m2": 18.2, "resistivity_times_mean_free_path_along_worst_axis_1e-16_ohm_m2": 66.7}, "structure": {"cell": {"a": 4.383, "c": 8.468}, "sites": [["Mg", "4f", "1/3", "2/3", 0.5832], ["Pt", "2c", "1/3", "2/3", 0.25], ["Ge", "2b", 0, 0, 0.25]], "relaxed_in": "r²SCAN", "starting_structure": "a calculated one, made by putting other elements into a structure from the Materials Project or the Crystallography Open Database and relaxing it with the learned potential PET-OMat"}, "ground_state": {"method": "r²SCAN", "program": "dft", "energy_above_hull_meV_per_atom": 11, "magnetic_order": "none"}, "notes_on_the_results": {"notes": ["The plasma frequency is 4.79 eV in the ab plane and 2.36 along c, with a root mean square of 4.14. On their own k-mesh, these sums have 0.18 states per eV and atom at the Fermi level.", "The resistivity times λ is 18.2 × 10⁻¹⁶ Ω m² in the ab plane and 66.7 along c, with a harmonic mean of 24.1."]}, "run_times": {"this_property": ["r²SCAN single point with band energies, 2 runs (8 atoms, 405 k-points): 11 s (bands at 64 k-points) and 19 s (bands at 135 k-points) on 4 vCPUs (AMD EPYC).", "r²SCAN single point with band energies (8 atoms, 405 k-points, bands at 320 k-points): 14 s on 16 vCPUs (AMD EPYC).", "BoltzTraP2, band interpolation and Boltzmann transport, 2 runs (8 atoms, 6 bands): 9 s (135 irreducible k-points) and 11 s (64 irreducible k-points) on 4 vCPUs (AMD EPYC).", "Together these used 7.1 vCPU-minutes."]}}